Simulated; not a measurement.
{"reaction": "[Ga(NEt2)3]2 → 2 Ga(NEt2)3", "what": "Splitting the dimer of tris(diethylamido)gallium, in the gas", "ligands": {"NEt2": "diethylamido"}, "about": "Each species is calculated as one uncharged molecule in vacuum, in its lowest form found, whatever its form in a real solid, liquid or vapour. Molecules are chosen to fill series, and some have never been made.", "series": ["Splitting the dimer of M(NEt2)3, in the gas", "Splitting the dimer of GaZ3, in the gas"], "method": {"program": "The DFT code, in Gaussian basis sets, with all electrons and scalar relativity (X2C).", "structures": "Shapes, conformers and spins were searched with the learned potential OrbMol-v2. The lowest few of each spin were then relaxed in PBE0-D3(BJ), which also gave the harmonic vibrations. That used x2c-TZVPPall on C and H, and the energies' basis on other atoms.", "energies": "Single points on those structures, each with a search for lower electronic states, in x2c-TZVPPall (quadruple zeta from K on) with added diffuse functions, and with no counterpoise correction. Open shells are unrestricted, and so is a singlet where that lowers it. Each species has the spin that is lowest in ωB97M-V, which is the main method. ωB97M(2) is a double hybrid.", "thermal_terms": "An ideal gas at 1 bar, of rigid rotors with PBE0-D3(BJ)'s unscaled harmonic vibrations. The entropy of modes under about 100 cm⁻¹ is damped by Grimme's formula. Only one conformer counts, so entropies and free energies of floppy molecules are rough. All the methods share these terms, and the spin–orbit shift.", "charges_and_bond_orders": "Intrinsic charges and spin populations come from the DFT code's own form of intrinsic atomic orbitals, and bond orders are Wiberg–Mayer indices in similar orbitals.", "spin_orbit_coupling": "Only degenerate radicals' first-order lowering is counted, from their PBE0 orbitals, or for a free atom from the DFT code's built-in PBE atom."}, "check_against_measurements": "This reaction counts as unchecked, as the check had too few cases like it. On 20 measured enthalpies of splitting dimers (halides of Li, Na, K, Al, Ga, In, Sn and Fe, and Al2Me6), ωB97M-V is off by a mean of 5 kJ/mol (3.1%), and passes the marks that were set beforehand.", "check_of_the_search": "Of 139 random reactions that were searched again, with 2.5 times the effort and other random starts, 0 of 263 species and 2 of 32 saddles came out over 4 kJ/mol lower. The largest fall in a barrier was 41 kJ/mol (13%). The reaction enthalpies moved by a mean of 0.1 kJ/mol (0.04%). That leaves out 1 whose repeat hadn't ended.", "products_less_reactants": {"enthalpy_at_298_K_kJ_per_mol": {"ωB97M-V": 159.9, "PBE0-D3(BJ)": 144.6, "r²SCAN-D4": 140.1, "ωB97M(2)": 153.7}, "agreement": "The 4 values agree on its sign. They span 20 kJ/mol, or 12% of ωB97M-V's.", "its_parts_kJ_per_mol": {"ωB97M-V electronic energy": 171.7, "spin–orbit shift": 0.0, "PBE0-D3(BJ) zero-point energy": -16.4, "heating to 298 K": 4.6}, "PBE0-D3(BJ)_entropy_at_298_K_J_per_mol_K": 269, "ωB97M-V_Gibbs_energy_at_1_bar_kJ_per_mol": {"298 K": 80, "500 K": 29, "700 K": -18}, "D3(BJ)_dispersion's_part_of_PBE0's_value_kJ_per_mol": 85.1}, "ceilings_on_the_rate": {"method": "A rough ceiling, as no path was searched: the equilibrium constant, times the rate at which the two products would rejoin if every collision of hard spheres 5 Å across did so, and at most kT/h. A barrier to rejoining, a change of spin or the need to line up makes the real rate lower, perhaps by powers of ten. It's the forward rate alone, in the high-pressure limit, so a small molecule at a reactor's pressure can be far slower, and a surface far faster. The rates aren't checked against measurements, and an error of 10 kJ/mol changes one 8-fold at 300 °C. The methods share their entropies, whose error can be tenfold too, and isn't in the spread.", "200 °C": {"log10_of_the_rate_per_s": {"ωB97M-V": 5.2, "PBE0-D3(BJ)": 6.9, "r²SCAN-D4": 7.4, "ωB97M(2)": 5.9}, "spread_across_methods_in_powers_of_ten": 2.2, "in_ωB97M-V": {"set_by": "the products' parting", "ΔH_kJ_per_mol": 157, "log10_of_the_prefactor_of_exp(−ΔH/RT)_per_s": 22.6}}, "300 °C": {"log10_of_the_rate_per_s": {"ωB97M-V": 8.1, "PBE0-D3(BJ)": 9.5, "r²SCAN-D4": 9.9, "ωB97M(2)": 8.6}, "spread_across_methods_in_powers_of_ten": 1.8, "in_ωB97M-V": {"set_by": "the products' parting", "ΔH_kJ_per_mol": 156, "log10_of_the_prefactor_of_exp(−ΔH/RT)_per_s": 22.3}}, "400 °C": {"log10_of_the_rate_per_s": {"ωB97M-V": 10.0, "PBE0-D3(BJ)": 11.2, "r²SCAN-D4": 11.6, "ωB97M(2)": 10.5}, "spread_across_methods_in_powers_of_ten": 1.5, "in_ωB97M-V": {"set_by": "the products' parting", "ΔH_kJ_per_mol": 154, "log10_of_the_prefactor_of_exp(−ΔH/RT)_per_s": 22.0}}}, "species": [{"species": "[Ga(NEt2)3]2", "name": "tris(diethylamido)gallium dimer", "formula": "C24H60Ga2N6", "spin": "singlet", "starts_relaxed": {"by the learned potential": 104, "by DFT, until clearly higher": 3}, "in_PBE0-D3(BJ)": {"bonds_to_the_centre": [{"ligand": "NEt2", "count": 1, "binds": "bridging", "distances_Å": {"Ga–N": [2.029, 2.03]}, "sum_of_those_bonds'_orders": 1.1, "ligand's_intrinsic_charge_e": -0.16}, {"ligand": "NEt2", "count": 3, "distances_Å": {"Ga–N": 1.871}, "bond_order": 0.82, "relaxed_force_constant_N_per_m": 275, "ligand's_intrinsic_charge_e": -0.35}, {"ligand": "NEt2", "count": 1, "binds": "bridging", "distances_Å": {"Ga–N": [2.019, 2.042]}, "sum_of_those_bonds'_orders": 1.1, "ligand's_intrinsic_charge_e": -0.17}, {"ligand": "NEt2", "count": 1, "distances_Å": {"Ga–N": 1.857}, "bond_order": 0.83, "relaxed_force_constant_N_per_m": 296, "ligand's_intrinsic_charge_e": -0.36}], "angles_degrees": {"N–Ga–N": [89, 107, 113, 114, 116]}, "distance_between_the_centres_Å": 2.894, "bond_order_between_the_centres": 0.05, "centre's_charge_e": {"intrinsic": 0.87, "Bader": 1.71}, "dipole_moment_D": 0.36, "highest_filled_level_eV": -5.41, "orbital_gap_eV": 5.15, "zero_point_energy_kJ_per_mol": 2203.8, "entropy_at_298_K_J_per_mol_K": 1048, "strongest_harmonic_infrared_bands_[cm⁻¹,km/mol]": [[1408, 200], [2934, 159], [3044, 247], [3054, 174], [3119, 341]], "atoms_Å": "Ga 0.000 0.000 0.000; C 4.311 -0.633 -0.528; C 2.837 -0.915 -0.308; N 2.003 0.289 -0.141; C 2.491 1.125 0.972; C 2.579 0.408 2.305; H 4.833 -1.570 -0.730; H 4.455 0.019 -1.391; H 4.784 -0.178 0.343; H 2.455 -1.462 -1.167; H 2.719 -1.571 0.559; H 1.824 1.981 1.062; H 3.472 1.536 0.722; H 1.615 -0.020 2.581; H 2.868 1.118 3.082; H 3.328 -0.385 2.297; C -2.435 -2.758 -1.665; C -1.979 -1.946 -0.460; N -0.542 -1.749 -0.386; C 0.176 -2.936 0.028; C 0.287 -3.147 1.533; H -3.522 -2.869 -1.664; H -2.138 -2.273 -2.596; H -2.004 -3.761 -1.661; H -2.372 -2.427 0.451; H -2.471 -0.968 -0.496; H -0.311 -3.815 -0.411; H 1.180 -2.930 -0.399; H 0.835 -4.065 1.762; H -0.697 -3.224 2.001; H 0.814 -2.314 2.006; C -3.049 0.336 2.405; C -1.573 -0.037 2.376; N -0.749 0.783 1.515; C -0.729 2.186 1.859; C -0.312 2.495 3.292; H -3.602 -0.344 3.057; H -3.487 0.278 1.406; H -3.207 1.350 2.781; H -1.192 -0.028 3.409; H -1.481 -1.072 2.045; H -1.706 2.664 1.683; H -0.037 2.704 1.192; H -1.030 2.108 4.017; H 0.662 2.063 3.522; H -0.253 3.575 3.437; Ga 1.775 1.240 -1.920; C -2.325 2.381 -1.142; C -0.855 2.425 -1.511; N -0.228 1.103 -1.704; C -0.912 0.346 -2.768; C -0.865 0.989 -4.139; H -2.666 3.384 -0.879; H -2.493 1.729 -0.284; H -2.947 2.033 -1.969; H -0.289 2.953 -0.746; H -0.736 3.022 -2.419; H -0.464 -0.644 -2.807; H -1.955 0.183 -2.481; H 0.166 1.157 -4.453; H -1.335 0.327 -4.869; H -1.400 1.940 -4.173; C 1.397 5.223 -2.684; C 1.886 3.820 -3.018; N 2.316 3.024 -1.887; C 3.610 3.400 -1.355; C 3.571 4.369 -0.178; H 0.984 5.705 -3.575; H 2.208 5.854 -2.318; H 0.622 5.190 -1.916; H 1.077 3.291 -3.534; H 2.695 3.906 -3.765; H 4.226 3.841 -2.155; H 4.158 2.506 -1.038; H 4.582 4.573 0.187; H 3.114 5.319 -0.454; H 2.990 3.952 0.645; C 2.980 1.121 -5.590; C 3.458 0.833 -4.172; N 2.476 0.221 -3.306; C 2.019 -1.089 -3.704; C 3.125 -2.116 -3.915; H 3.779 1.574 -6.181; H 2.666 0.210 -6.104; H 2.133 1.811 -5.582; H 3.774 1.773 -3.713; H 4.367 0.215 -4.231; H 1.348 -1.473 -2.930; H 1.409 -1.053 -4.622; H 3.761 -2.197 -3.031; H 3.764 -1.859 -4.761; H 2.691 -3.097 -4.118"}}, {"species": "Ga(NEt2)3", "name": "tris(diethylamido)gallium", "formula": "C12H30GaN3", "spin": "singlet", "starts_relaxed": {"by the learned potential": 48, "by DFT, until clearly higher": 2}, "in_PBE0-D3(BJ)": {"bonds_to_the_centre": [{"ligand": "NEt2", "count": 3, "distances_Å": {"Ga–N": 1.827}, "bond_order": 0.91, "relaxed_force_constant_N_per_m": 324, "ligand's_intrinsic_charge_e": -0.29}], "angles_degrees": {"N–Ga–N": [115, 121, 125]}, "centre's_charge_e": {"intrinsic": 0.87, "Bader": 1.65}, "dipole_moment_D": 0.36, "highest_filled_level_eV": -5.63, "orbital_gap_eV": 5.41, "zero_point_energy_kJ_per_mol": 1093.7, "entropy_at_298_K_J_per_mol_K": 658, "strongest_harmonic_infrared_bands_[cm⁻¹,km/mol]": [[1217, 198], [2950, 243], [2975, 225], [3114, 161], [3123, 208]], "atoms_Å": "Ga 0.000 0.000 0.000; C -2.779 -0.200 -1.679; C -2.862 0.324 -0.259; N -1.601 0.856 0.207; C -1.704 1.943 1.153; C -2.203 1.537 2.533; H -2.492 0.599 -2.365; H -3.740 -0.607 -2.002; H -2.038 -0.998 -1.762; H -3.603 1.134 -0.224; H -3.261 -0.469 0.394; H -0.721 2.412 1.258; H -2.371 2.716 0.745; H -2.277 2.404 3.194; H -1.522 0.815 2.991; H -3.192 1.076 2.477; C 0.870 2.823 -1.327; C 1.704 2.350 -0.154; N 1.571 0.933 0.094; C 2.693 0.333 0.779; C 2.855 0.772 2.229; H 1.004 3.894 -1.490; H 1.162 2.297 -2.239; H -0.193 2.640 -1.158; H 1.458 2.961 0.730; H 2.762 2.555 -0.367; H 2.580 -0.754 0.751; H 3.619 0.566 0.231; H 1.965 0.511 2.808; H 3.000 1.851 2.306; H 3.718 0.285 2.690; C 0.639 -2.559 -2.632; C 1.182 -2.264 -1.240; N 0.193 -1.795 -0.296; C -0.787 -2.777 0.105; C -1.296 -2.543 1.515; H 0.216 -1.656 -3.078; H -0.146 -3.318 -2.600; H 1.431 -2.926 -3.289; H 1.658 -3.173 -0.843; H 1.971 -1.511 -1.321; H -1.648 -2.832 -0.581; H -0.312 -3.766 0.061; H -2.043 -3.291 1.790; H -0.473 -2.593 2.231; H -1.765 -1.560 1.607"}}], "notes_on_the_results": {"remarks": ["The dimer is bridged by 2 NEt2."]}, "run_times": ["search over shapes, conformers and spins, with the learned potential OrbMol-v2, 2 runs (46 to 92 atoms): 947 to 4,813 s each on 4 vCPUs (AMD EPYC).", "PBE0-D3(BJ) relaxations and vibrations, in the DFT code (92 atoms): 168 s on one H200.", "single points in four functionals, with PBE0's charges and bond orders, in the DFT code (92 atoms): 83 s on one H200.", "PBE0-D3(BJ) relaxations and vibrations, in the DFT code (46 atoms): 695 s on 16 vCPUs (AMD EPYC).", "single points in four functionals, with PBE0's charges and bond orders, in the DFT code (46 atoms): 351 s on 16 vCPUs (AMD EPYC)."]}